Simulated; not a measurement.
{"formula": "Cr4OF11", "space_group": "P1", "property": "refractive index and optical absorption", "method": {"name": "r²SCAN+U by independent particles, moved to HSE06's gap, without excitons, local fields, phonons or spin–orbit coupling", "program": "dft", "known_error": "We have no test on magnets, and in our tests on 54 other crystals with direct gaps over 1.2 eV, it missed the refractive index measured below the gap by 3% on average."}, "notes": ["The onsets share the error of HSE06's gap. In our tests on 44 magnetic insulators of 3d metals, HSE06 missed the measured gap, mostly an edge of absorption, by 0.7 eV on average, and was usually too wide.", "Coordinates of k are in the reciprocal axes of the conventional cell.", "The remaining notes are on the crystal's structure and ground state.", "In our tests on five chlorides and bromides, the gap in r²SCAN with a U was up to 1.5 eV too narrow. We have tested no fluoride, whose gap may be several eV too narrow.", "r²SCAN+U can choose the wrong magnetic order, or give one to a crystal that really has none."], "caution": "Some of these results are doubtful; see the notes after them.", "structure": {"cell": {"a": 4.883, "b": 5.219, "c": 7.2, "alpha": 84.87, "beta": 90.08, "gamma": 89.17}, "sites": [["Cr", "1a", 0, 0, 0], ["Cr", "1a", 0.0088, 0.9868, 0.5024], ["Cr", "1a", 0.5084, 0.4866, 0.5024], ["Cr", "1a", 0.5254, 0.4747, 0.0004], ["O", "1a", 0.8239, 0.2988, 0.9364], ["F", "1a", 0.1407, 0.9884, 0.752], ["F", "1a", 0.1892, 0.3053, 0.437], ["F", "1a", 0.2029, 0.6772, 0.0607], ["F", "1a", 0.3241, 0.1704, 0.0697], ["F", "1a", 0.329, 0.8067, 0.4337], ["F", "1a", 0.3792, 0.4891, 0.7527], ["F", "1a", 0.6419, 0.4821, 0.2527], ["F", "1a", 0.6882, 0.1665, 0.5719], ["F", "1a", 0.698, 0.7987, 0.9368], ["F", "1a", 0.8278, 0.6684, 0.5668], ["F", "1a", 0.8755, 0.9841, 0.2521]], "relaxed_in": "r²SCAN+U (U = 1 eV on Cr)", "starting_structure": "a calculated one from the Alexandria database"}, "values": {"refractive_index_at_long_wavelengths": 1.75, "electronic_permittivity": 3.07, "refractive_index_at_589_nm": 1.83, "refractive_index_at_589_nm_by_polarisation": {"at 49° from a": 1.67, "at 33° from c": 1.67, "at 42° from b": 2.1}, "birefringence_at_long_wavelengths": 0.305, "birefringence_at_589_nm": 0.428, "abbe_number": null, "onset_of_direct_absorption_at_1_per_μm_eV": 3.08, "onset_above_band_gap_eV": 0.46, "onset_of_direct_absorption_at_10_per_μm_eV": 3.2, "direct_absorption_at_589_nm_per_μm": 0, "efficiency_of_an_ideal_solar_cell_0.5_μm_thick_by_direct_absorption_percent": 4.6}, "ground_state": {"method": "r²SCAN+U", "program": "dft", "energy_above_hull_meV_per_atom": 30, "magnetic_order": "ferromagnetic", "kind_of_order_is_decided_in_this_method": false}, "notes_on_the_results": {"notes": ["Every transition is moved up by 1.69 eV, which makes the least direct gap 2.67 eV, as in HSE06. The band gap in HSE06 is 2.62 eV, and without phonons nothing is absorbed between the two. The calculated cell is nearly 2 copies of a smaller one, whose bands it folds together, so the least direct gap here may be an indirect gap of that smaller cell.", "The transition across r²SCAN+U's least direct gap, at the zone-boundary point k = (0.5, 0, 0) in this cell's folded zone, is forbidden or nearly so: its Kane energy 2|p|²/m is under 0.01 eV. No transition at that point up to 3.0 eV higher has a mean Kane energy of 1 eV.", "Direct absorption that is under 1 per μm, but can still matter in a thick piece, begins at the least direct gap of 2.67 eV.", "Some polarisation reaches 1 per μm at 3.06 eV, and at 3.35 eV all of them do, a spread of 0.29 eV. The first polarisation lies at 39° from b and the last at 42° from a, 85° apart.", "Up to 10 eV, the mean ε₂, smoothed by 0.1 eV, has peaks of 2.6 at 3.4 eV, 1.2 at 5.6 eV and 3.9 at 9.6 eV.", "The mean index rises by 0.0841 from 656 to 486 nm, for an Abbe number of 9.8, which doesn't count, since the crystal absorbs at or near those wavelengths.", "Sunlight (AM1.5G) offers 4.9 mA/cm² above the band gap of 2.62 eV, of which a film 500 nm thick on a mirror, with no reflection at its front, absorbs 2.2 by direct transitions. With only the radiative loss of a perfect absorber with that gap, a film's efficiency would be 4.6%. That is as uncertain as the absorption near the edge.", "The shift exceeds the gap that it corrects, so the strength of the absorption near the edge is uncertain. Where that absorption is strong, the index is uncertain too, even at long wavelengths. In a magnet one shift for all transitions is crude, and those within an ion's own shell, which colour many such crystals, are missing.", "The remaining notes are on the crystal's structure and ground state.", "The magnetic order is undecided, since the runs disagree on how the lowest states rank."]}, "run_times": {"this_property": ["HSE06 single point with band energies (16 atoms, 48 k-points, bands at 8 k-points, spin-polarised): 94 s on 16 vCPUs (AMD EPYC).", "r²SCAN+U single point with independent-particle optics (16 atoms, 210 k-points, 105-point k-mesh for the optics, 138 bands, k·p interpolation between the k-points, spin-polarised): 78 s on 16 vCPUs (AMD EPYC).", "r²SCAN+U single point with independent-particle optics (16 atoms, 210 k-points, 1 k-point for the optics, 41 empty bands, spin-polarised): 90 s on 16 vCPUs (AMD EPYC).", "Together these used 70 vCPU-minutes."]}}